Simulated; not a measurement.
{"formula": "TlGaGeTe3", "space_group": "Cmcm", "property": "optical response and colour of a metal", "method": {"name": "r²SCAN+rVV10", "program": "dft", "known_error": "In our tests on 21 metals, its reflectance near 633 nm missed the measured one by 4 percentage points in the median, but by 19 to 28 in copper, TiN and AuAl₂, and in an earlier test by 38 in VN."}, "notes": ["The spectrum is that of independent particles, without local fields or spin–orbit coupling. The free electrons' damping isn't calculated, but taken as 0.1 eV. The transitions between bands are smeared by 0.1 eV, and their lifetimes, which would smooth peaks and dips, are left out.", "A reflectance is a flat surface's at normal incidence, and the colour is that of its mirror reflection in daylight. They and ε are means over polarisations. The film is free-standing and has that mean ε, and the sunlight is AM1.5G. The sphere is far smaller than the wavelength, and a value for a range is a mean over photon energy."], "caution": "Some of these results are doubtful; see the notes after them.", "structure": {"cell": {"a": 4.296, "b": 15.025, "c": 11.163}, "sites": [["Tl", "4c", 0, 0.2434, 0.25], ["Ga", "4c", 0, 0.5413, 0.25], ["Ge", "4a", 0, 0, 0], ["Te", "4c", 0, 0.9323, 0.25], ["Te", "8f", 0, 0.3664, 0.5539]], "relaxed_in": "r²SCAN+rVV10", "starting_structure": "a calculated one from the Open Quantum Materials Database"}, "values": {"unscreened_plasma_energy_of_free_electrons_eV": null, "polarisation_of_plasmon_and_onset": "none, as they are those of the mean ε", "lowest_plasmon_eV": null, "interband_onset_eV": 0.64, "reflectance_percent": {"450 nm": 57, "550 nm": 51, "633 nm": 50, "650 nm": 50}, "permittivity_at_633_nm": {"ε1": 25, "ε2": 18}, "interband_ε2": {"0.5 eV": 0.06, "0.75 eV": 2.9, "1 eV": 5.6, "1.25 eV": 3.8, "1.5 eV": 4.6, "2 eV": 18, "3 eV": 26, "5 eV": 7.4}, "colour_CIELAB": {"L*": 77, "a*": 1, "b*": -6, "C*": 6}, "sunlight_absorbed_by_an_opaque_piece_percent": 52, "daylight_through_a_10_nm_film_percent": 18, "width_of_hyperbolic_range_eV": 0.0, "absorption_of_a_small_sphere_in_water_um2_per_um3": {"400 to 700 nm": 6.5, "700 to 1350 nm": 1.0}, "mean_interband_ε2_from_800_to_2500_nm": 3.7}, "ground_state": {"method": "r²SCAN+rVV10", "program": "dft", "energy_above_hull_meV_per_atom": 40, "magnetic_order": "none"}, "notes_on_the_results": {"notes": ["In this method it is a semimetal, whose few free carriers depend on how the Fermi level is smeared. Their plasma energy comes out about 0.3 eV (0.3 along a, 0.1 along b and 0.4 along c), which is too rough to count as a value, and the plasmon gets none either.", "Up to 8 eV, the mean ε₂ of the transitions between bands has local peaks of 5.8 at 1.0 eV and 31 at 2.8 eV. It first reaches 1 at 0.64 eV.", "At 633 nm, by axis, ε is 34 + 23i along a, 21 + 9.3i along b and 19 + 21i along c. Depending on the polarisation, it reflects 55% along a, 44% along b and 50% along c, a contrast of 11 points.", "The absorption of a small sphere of it in water has no strong, clear peak between 0.5 and 5 eV, but rises to 72 μm² per μm³ by 5 eV. The sphere's plasmon needs ε₁ near −3.5 and a small ε₂.", "From 2.76 eV to 3.16 eV, ε₁ is negative for one polarisation and positive for another. But to count as hyperbolic it has to be larger in size than ε₂ in both, and no such range is 0.05 eV wide. Within that stretch it comes nearest at 2.91 eV, where ε is −6.7 + 29i along a, 7.1 + 32i along b and 4.7 + 23i along c.", "The remaining notes are on the crystal's structure and ground state.", "The ground state's bands, in r²SCAN+rVV10, touch or overlap only slightly, and that functional can close a real gap."]}, "run_times": {"this_property": ["r²SCAN+rVV10 single point with independent-particle optics (12 atoms, 160 k-points, 40-point k-mesh for the optics, 187 bands, k·p interpolation between the k-points): 32 s on 16 vCPUs (AMD EPYC)."]}}